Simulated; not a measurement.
{"formula": "NiPd3", "space_group": "Pnnm", "property": "magnetocrystalline anisotropy and orbital moments", "method": {"name": "r²SCAN with spin–orbit coupling, in the projected form, by second variation, summed by tetrahedra, without the spins' canting", "program": "dft", "known_error": "On 20 ferromagnetic metals in our tests, given their measured structures and orders, it had the measured easy direction for 16 and the anisotropy constant within a factor of two for 10, but another order can reverse its sign. r²SCAN has no unique form for spins that can tilt. On 60 random magnets with small cells, in the DFT code but with smearing, older PAW data and coarser k-meshes, the spin–orbit part in its multicollinear form, which we trust less, differed from the projected form's by a median of 21%, and had the other sign for 6."}, "notes": ["The anisotropy field is 2K/M, the magnetic hardness is √(K/μ₀M²), and the bound on the energy product is for a coercivity as large as that field.", "An element's sites are numbered as they come in the structure.", "The remaining notes are on the crystal's structure and ground state.", "r²SCAN can give a metal moments that are too large, or that the real one lacks, and can choose the wrong order."], "structure": {"cell": {"a": 4.66, "b": 8.851, "c": 2.745}, "sites": [["Ni", "2a", 0, 0, 0], ["Pd", "2c", 0, 0.5, 0], ["Pd", "4g", 0.3609, 0.2604, 0]], "relaxed_in": "r²SCAN", "starting_structure": "a calculated one from the Alexandria database"}, "values": {"anisotropy_constant_MJ_per_m3": 0.43, "anisotropy_energy_meV_per_magnetic_atom": 0.15, "easy_axis": "b", "hard_axis": "c", "direction_is_clear_of_the_k_point_error": true, "anisotropy_field_T": 2.6, "magnetic_hardness_parameter": 1.78, "bound_on_the_energy_product_kJ_per_m3": 34, "spin_magnetisation_T": 0.41, "orbital_moments_μB": {"spins along b": {"Ni": 0.07, "Pd1": 0.037, "Pd2": 0.029}, "spins along a": {"Ni": 0.068, "Pd1": 0.039, "Pd2": 0.03}}}, "ground_state": {"method": "r²SCAN", "program": "dft", "energy_above_hull_meV_per_atom": 33, "magnetic_order": "ferromagnetic"}, "notes_on_the_results": {"notes": ["Spin–orbit coupling is added to the collinear state by second variation. In r²SCAN the spin moments within atomic spheres are Ni 1.22, Pd1 0.30, Pd2 0.30 μB.", "The easiest direction is b. Spins along a cost 0.152 meV per magnetic atom more, and along c, the hardest, 0.164. The barrier between the first two is K = 0.43 MJ/m³, to within about 0.09 from the k-points and how they are summed.", "In meV per magnetic atom, the energy along a less that along b is made of +0.087 from spin–orbit coupling in second variation with smearing, +0.065 from removing the smearing and +0.000 from the dipolar fields between the atoms (without a sample's shape). Half the change in each element's spin–orbit energy is Ni +0.000, Pd +0.094. That splits what two elements cause together equally between them, and would add up to the first part if second order were exact. The shares leave out what removing the smearing adds, so they are at best a rough guide to which element causes the anisotropy.", "Orbital moments are means over a site's atoms, projected on orthogonalised (Löwdin) atomic orbitals, in second variation, and positive where parallel to the atom's spin.", "The dipolar part is summed over the spin density of the run without spin–orbit coupling. It leaves out each atom's field on itself, taking an atom to be all the points that lie nearest to it.", "In its projected form, r²SCAN sees the spin density only along the direction that is being tested, so a tilt of the spins away from that direction has no exchange field. Symmetry lets the spins cant when they lie along some of these directions. The projected form leaves out the energy of that canting, which can exceed the whole anisotropy, and reverse its sign.", "The finest k-mesh has 5,400 points. The directions' energies are summed on it by tetrahedra, which have no smearing but converge more slowly with the k-mesh. The density, the spin and orbital moments and the elements' shares have a Gaussian smearing of 0.1 eV. The PAW data and the cutoff, of 528 eV, are the defaults of the DFT code.", "The anisotropy is for 0 K, and includes the dipolar energy. We haven't tested the orbital moments against measurements. The anisotropy belongs to the distorted crystal, and can be quite different in space group Imm2, with which the relaxation began.", "The remaining notes are on the crystal's structure and ground state.", "The crystal's relaxation began in space group Imm2 with 4 atoms in the primitive cell, and didn't keep that symmetry.", "The crystal lies 33 meV per atom above another structure of this formula, one built by analogy with a form of NiPdPt₂, in space group P4/mmm."]}, "run_times": {"this_property": ["r²SCAN single point (16 atoms, 200 k-points, spin-polarised): 1.9 min on 8 vCPUs (Intel Xeon).", "NumPy and SciPy, dipolar sum over the spin density: 5 s on 8 vCPUs (Intel Xeon).", "r²SCAN single point with force-theorem magnetic anisotropy, continued from the converged state, 2 runs (16 atoms, 200 k-points, spin-polarised): 13 min (1,600-point k-mesh for the non-self-consistent bands) and 24 min (5,400-point k-mesh for the non-self-consistent bands) on 8 vCPUs (Intel Xeon).", "Together these used 5.2 vCPU-hours."]}}